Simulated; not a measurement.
{"formula": "Hf2Cu", "space_group": "I4/mmm", "property": "relaxed structure and ground state", "method": {"name": "LAK", "program": "VASP 6.6.1", "in_general": "The crystal is relaxed with density functional theory in VASP, a plane-wave PAW code, using LAK, a meta-GGA functional, with spin. DFT starts from a learned potential's guess (PET-MAD or PET-OMat) where that lies near the starting structure, and from the starting structure too where the guess goes far. A few collinear magnetic orders are tried wherever a moment survives, and the relaxation keeps the starting symmetry unless such an order lowers it. All this is at 0 K, for perfectly ordered crystals, without zero-point energy, spin–orbit coupling, a Hubbard U or long-range dispersion forces. VASP gives the energies, forces and stresses, and our own optimiser moves the atoms and the cell, with the stress corrected for the finite cutoff."}, "structure": {"cell": {"a": 3.206, "c": 11.353}, "sites": [["Hf", "4e", 0, 0, 0.3434], ["Cu", "2a", 0, 0, 0]], "relaxed_in": "LAK", "starting_structure": "a measured one from the Crystallography Open Database", "before_relaxation": {"space_group": "I4/mmm", "cell": {"a": 3.17, "c": 11.133}, "sites": [["Hf", "4e", 0, 0, 0.34], ["Cu", "2a", 0, 0, 0]]}}, "values": {"volume_Å3_per_atom": 19.44, "density_g_per_cm3": 11.97, "formation_energy_eV_per_atom": -0.133, "band_gap_eV": 0.0, "magnetic_order": "none"}, "measured": ["Measured at an unlisted temperature: a = 3.170 Å and c = 11.133 Å (Transactions of the Metallurgical Society of AIME 224, 195, 1962; COD 1524980). The relaxed volume is 4.3% larger. In the measured cell, the relaxed fractional coordinates put every atom within 0.04 Å of its measured place."], "notes_on_the_results": {"notes": ["Relaxed Hf₂Cu: space group I4/mmm, 3 atoms in the primitive cell, 19.44 Å³ per atom, 11.97 g/cm³", "Neighbours: Hf has 4 Cu at 2.88 Å and 9 Hf (4 at 3.10, 4 at 3.21 and 1 at 3.56 Å). Cu has 8 Hf at 2.88 Å and 4 Cu at 3.21 Å [distorted cuboctahedron].", "Formation energy: −0.133 eV per atom, from hcp Hf (space group P6_3/mmc) and fcc Cu (space group Fm-3m).", "Magnetism: no moments. No lower state came from starting with parallel spins.", "Band gap (LAK): none, so it is a metal. The density of states at the Fermi level, averaged over about 0.1 eV, is 0.43 per eV per atom."]}, "run_times": {"this_calculation": ["VASP, LAK single point, 3 runs (3 atoms, light settings): from 33 s (100 k-points, spin-polarised) to 53 s (400 k-points, spin-polarised) on 4 vCPUs (Intel Xeon), summing to 2.1 min.", "The learned potential PET-OMat, finite-difference Hessian to precondition DFT's relaxation, 2 runs (3 atoms): 12 to 15 s each on 4 vCPUs (Intel Xeon).", "VASP, LAK relaxation (3 atoms, 400 k-points, 4 steps): 2.5 min on 4 vCPUs (Intel Xeon).", "VASP, LAK relaxation (3 atoms, 1,944 k-points, 3 steps): 1.9 min on 16 vCPUs (Intel Xeon).", "VASP, LAK single point with band energies (3 atoms, 800 k-points, bands at 172 k-points): 1.8 min on 4 vCPUs (Intel Xeon).", "Together these used 58 vCPU-minutes."]}}